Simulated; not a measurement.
{"formula": "LaRuIrP2", "space_group": "I-4m2", "property": "optical response and colour of a metal", "method": {"name": "r²SCAN", "program": "dft", "known_error": "In our tests on 21 metals, its reflectance near 633 nm missed the measured one by 4 percentage points in the median, but by 19 to 28 in copper, TiN and AuAl₂, and in an earlier test by 38 in VN."}, "notes": ["The spectrum is that of independent particles, without local fields or spin–orbit coupling. The free electrons' damping isn't calculated, but taken as 0.1 eV. The transitions between bands are smeared by 0.1 eV, and their lifetimes, which would smooth peaks and dips, are left out.", "A reflectance is a flat surface's at normal incidence, and the colour is that of its mirror reflection in daylight. They and ε are means over polarisations. The film is free-standing and has that mean ε, and the sunlight is AM1.5G. The sphere is far smaller than the wavelength, and a value for a range is a mean over photon energy.", "r²SCAN misplaces the f levels of La, so the transitions from or to them are unreliable.", "The lowest plasmon is taken as the first energy at which ε₁ rises through zero with an ε₂ under 2, or under 5 if that zero is sharp. The strongest peak of energy loss can lie far higher. Over 8 eV ε₁ often grazes zero, so the plasmon can be many eV wide, and another zero could have counted. Its energy hasn't been tested against measurement."], "structure": {"cell": {"a": 3.97, "c": 11.445}, "sites": [["La", "2a", 0, 0, 0], ["Ru", "2c", 0, 0.5, 0.25], ["Ir", "2d", 0, 0.5, 0.75], ["P", "4e", 0, 0, 0.3573]], "relaxed_in": "r²SCAN", "starting_structure": "a calculated one from the Alexandria database"}, "values": {"unscreened_plasma_energy_of_free_electrons_eV": 4.06, "least_unscreened_plasma_energy_over_polarisations_eV": 3.83, "polarisation_of_plasmon_and_onset": "along c", "lowest_plasmon_eV": 8.77, "interband_onset_eV": null, "reflectance_percent": {"450 nm": 43, "550 nm": 45, "633 nm": 46, "650 nm": 46}, "permittivity_at_633_nm": {"ε1": 7.9, "ε2": 16}, "interband_ε2": {"0.5 eV": 38, "0.75 eV": 20, "1 eV": 16, "1.25 eV": 12, "1.5 eV": 13, "2 eV": 16, "3 eV": 13, "5 eV": 8.5}, "colour_CIELAB": {"L*": 73, "a*": 2, "b*": 1, "C*": 2}, "sunlight_absorbed_by_an_opaque_piece_percent": 50, "daylight_through_a_10_nm_film_percent": 29, "width_of_hyperbolic_range_eV": 0.0, "absorption_of_a_small_sphere_in_water_um2_per_um3": {"400 to 700 nm": 15, "700 to 1350 nm": 7.4}, "mean_interband_ε2_from_800_to_2500_nm": 18}, "ground_state": {"method": "r²SCAN", "program": "dft", "energy_above_hull_meV_per_atom": 27, "magnetic_order": "none"}, "notes_on_the_results": {"notes": ["The free electrons' plasma energy is 4.06 eV (3.8 across c and 4.5 along c). The plasmon is given for light polarised along c, where the crystal conducts best. That polarisation's ε₁ first rises through zero at 1.78 eV, but with an ε₂ of 11 that is too damped to count as a plasmon. The lowest zero that is sharp, or has little loss, is the plasmon at 8.77 eV.", "Up to 8 eV, the mean ε₂ of the transitions between bands has local peaks of 16 at 2.0 eV and 12 at 5.4 eV. For light polarised along c, the ε₂ of the transitions between bands is already over 1 at 0.3 eV, the lowest energy that is looked at, so no onset is given. A clear window, in which it stays under 1 just above the plasmon, is looked for only where the plasmon lies under 5 eV.", "At 633 nm, by axis, ε is 12 + 19i across c and −0.15 + 11i along c. Depending on the polarisation, it reflects 47% across c and 44% along c, a contrast of 3 points.", "The absorption of a small sphere of it in water has no strong, clear peak between 0.5 and 5 eV, but rises to 39 μm² per μm³ by 5 eV. The sphere's plasmon needs ε₁ near −3.5 and a small ε₂.", "From 0.76 eV to 1.78 eV, ε₁ is negative for one polarisation and positive for another, and that is the widest of several such stretches. But to count as hyperbolic it has to be larger in size than ε₂ in both, and no such range is 0.05 eV wide. Within that stretch it comes nearest at 1.33 eV, where ε is 9.0 + 15i across c and −5.7 + 9.3i along c."]}, "run_times": {"this_property": ["r²SCAN single point with independent-particle optics (5 atoms, 800 k-points, 400-point k-mesh for the optics, 78 bands, k·p interpolation between the k-points): 84 s on 4 vCPUs (Intel Xeon)."]}}